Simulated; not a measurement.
{"formula": "C16H15N3O4", "space_group": "P-1", "property": "band gap", "method": {"name": "HSE06, without phonons or spin–orbit coupling, but for the values that name the coupling", "program": "dft", "known_error": ""}, "notes": ["HSE06's band edges were sought on its k-mesh, at points where the ground state's bands lie at or near their edges, and where its own levels pointed to a narrower gap. So a place that symmetry doesn't fix is usually taken from those bands, and is only rough.", "Coordinates of k are in the reciprocal axes of the conventional cell."], "values": {"band_gap_eV": 3.26, "gap_type": "indirect, but nearly direct", "valence_top_at": "near k = (0.24, 0.03, 0.05)", "conduction_bottom_at": "zone-boundary point k = (0.5, 0, 0.5)", "least_direct_gap_eV": 3.28, "least_direct_gap_at": "near k = (0.38, −0.04, 0.29)", "band_gap_with_spin_orbit_eV": 3.26}, "structure": {"cell": {"a": 5.629, "b": 9.854, "c": 12.57, "alpha": 79.07, "beta": 81.37, "gamma": 84.55}, "sites": [["C", "2i", 0.0379, 0.1188, 0.2143], ["C", "2i", 0.0551, 0.7869, 0.1084], ["C", "2i", 0.0752, 0.245, 0.1451], ["C", "2i", 0.0747, 0.6682, 0.1874], ["C", "2i", 0.0886, 0.2121, 0.489], ["C", "2i", 0.0987, 0.6449, 0.8567], ["C", "2i", 0.1151, 0.3651, 0.7302], ["C", "2i", 0.1403, 0.6949, 0.496], ["C", "2i", 0.1578, 0.1289, 0.8881], ["C", "2i", 0.1757, 0.8962, 0.7167], ["C", "2i", 0.2799, 0.2794, 0.4032], ["C", "2i", 0.3132, 0.66, 0.7868], ["C", "2i", 0.3279, 0.28, 0.7273], ["C", "2i", 0.3311, 0.7669, 0.412], ["C", "2i", 0.3525, 0.7863, 0.716], ["C", "2i", 0.3501, 0.1622, 0.8071], ["H", "2i", 0.0506, 0.1132, 0.4706], ["H", "2i", 0.0686, 0.5484, 0.9124], ["H", "2i", 0.0982, 0.457, 0.6683], ["H", "2i", 0.1041, 0.5981, 0.4735], ["H", "2i", 0.1678, 0.189, 0.5656], ["H", "2i", 0.1749, 0.0344, 0.2141], ["H", "2i", 0.2051, 0.8115, 0.0447], ["H", "2i", 0.1787, 0.0368, 0.9495], ["H", "2i", 0.2164, 0.6675, 0.5732], ["H", "2i", 0.2104, 0.9937, 0.6628], ["H", "2i", 0.239, 0.6012, 0.1843], ["H", "2i", 0.4089, 0.0848, 0.3828], ["H", "2i", 0.4499, 0.5754, 0.7888], ["H", "2i", 0.4438, 0.5792, 0.3723], ["H", "2i", 0.4842, 0.9027, 0.1935], ["O", "2i", 0.297, 0.4055, 0.3817], ["O", "2i", 0.336, 0.3709, 0.0114], ["O", "2i", 0.3524, 0.8927, 0.3998], ["O", "2i", 0.4486, 0.1587, 0.0767], ["N", "2i", 0.3014, 0.2597, 0.0727], ["N", "2i", 0.4368, 0.1871, 0.3563], ["N", "2i", 0.4793, 0.6809, 0.356]], "relaxed_in": "r²SCAN+rVV10", "starting_structure": "a measured one from the Crystallography Open Database"}, "ground_state": {"method": "r²SCAN+rVV10", "program": "dft", "energy_above_hull_meV_per_atom": 259, "band_gap_eV": 2.45, "magnetic_order": "none"}, "notes_on_the_results": {"notes": ["Spin–orbit coupling doesn't change the gap in r²SCAN on this structure, and so is taken not to change HSE06's."]}, "run_times": {"this_property": ["HSE06 single point with band energies (76 atoms, 16 k-points, bands at 6 k-points): 70 s on 32 vCPUs (Intel Xeon).", "r²SCAN single point, 2 runs (76 atoms): 19 s (16 k-points) and 57 s (72 k-points) on 16 vCPUs (Intel Xeon).", "r²SCAN single point with band energies, 2 runs (76 atoms, 16 k-points): 30 s (bands at 82 k-points) and 34 s (bands at 37 k-points) on 16 vCPUs.", "r²SCAN+SOC single point with band energies (76 atoms, 16 k-points, with a search for the band edges over many further k-points): 30 s on 16 vCPUs (AMD EPYC).", "Together these used 83 vCPU-minutes.", "Of these, the runs added for a study of the band edges with spin–orbit coupling (methods run: r²SCAN, r²SCAN+SOC) used 45 vCPU-minutes.", "A calculation may also rest on runs that weren't added for it."]}}